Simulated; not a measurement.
{"property": "core-level binding energies and their shifts (XPS)", "surface": "bare Cu(100)", "species": "AsH3 (arsine), adsorbed whole. Its As is bonded to 1 Cu of the surface.", "structure_from": "r²SCAN+rVV10 in our DFT code relaxed it, after a search with a learned potential. It's the lowest structure found in which the adsorbate stays whole, and its reactions, which may lead lower, weren't searched for. In that functional it lies at -0.82 eV from the clean slab and the free adsorbate.", "series": ["Core levels after adsorption of the hydrides of Ge, As, Se and Br on bare Cu(100), changing the element", "Core levels after adsorption of the hydrides of group 15 on bare Cu(100), changing the element"], "slab": "The slab was cut from the bulk crystal, with 4 atomic layers. The lowest 2 are held at the bulk's places. Here its cell has 64 Cu, As and 3 H in all, on 1.01 nm², which makes 0.99 of the added species per nm².", "definition": "A binding energy is the energy that takes one electron out of that atom's core shell, with the other electrons relaxed and the nuclei held, as in the main line of an X-ray photoelectron spectrum (XPS). It counts from the Fermi level. For a shift from a gas, the clean face's work function is added. A shift is this line less the other, so that a positive one is a higher binding energy. Its initial-state part is the change in the depth of the shell's Kohn–Sham level without a hole, and its final-state part is the rest, which is negative where the hole is better screened. Satellites, multiplets and vibrations are left out.", "method": "Plane-wave PAW DFT in VASP 6.6.1, in r²SCAN, RPBE and PBEsol, all on that one structure, with a cutoff of 450 eV, real-space projectors, Gaussian smearing of 0.15 eV, a shifted 4×4 mesh, and the Coulomb kernel cut off across the vacuum. The PAW files are Cu, As_GW and H. Each energy is the difference of two self-consistent total energies, with and without the hole (ΔSCF). The hole is spherical and has no spin, and the rest of the core is frozen. The runs have no spin. The electron goes to the Fermi level. Our own classical correction, for a charge and its mirror image with the calculated dipole, takes out the repulsion of the hole's periodic images. Charges are Bader's, from critic2, and count the hole's own. They're only a rough guide to a shift, since a hole makes its atom's basin swell, and the border between two atoms of one element moves easily. So a species' gain of Bader electrons overstates what the hole draws from the slab, most of all where its atom is bonded to the surface. A bond here is a distance within about 0.4 Å of the sum of two covalent radii.", "scale": "The calculation gives only differences, so each functional is made to match one measured line of each element, which no shift depends on: As 3d5/2 at 41.7 eV from the Fermi level in arsenic (as given by the X-Ray Data Booklet); Cu 2p3/2 at 932.7 eV from the Fermi level in copper (as given by the X-Ray Data Booklet).", "known_errors": "Our lab check was on faces of metals, clean and with atoms or small molecules. r²SCAN missed 19 measured shifts of the substrate's own top atoms by 0.07 eV on average, or 20% of their mean size (RPBE by 0.06 eV and PBEsol by 0.06 eV), and by 0.1 at most, and had the right sign in 15 of the 15 of 0.2 eV or more. It missed 34 binding energies by 0.20 eV on average, or 0.05% (RPBE by 0.26 eV and PBEsol by 0.27 eV), and by 0.7 at most. In a change of those from one species or surface to another it missed by 0.29 eV, or 23% of the changes' mean size. That met our own marks. It had no case like this one, with such a species on this sort of substrate, so these values' errors may be larger. The scale of As is set in a metallic crystal, and carries over to other materials less well. On such scales r²SCAN's binding energies of gases were off from measurements by -0.1 to +0.1 eV for Sn, -1.2 to -0.3 eV for Ti, -1.1 to -0.3 eV for Cr, +0.3 to +0.4 eV for Fe and +0.2 to +0.9 eV for Co (at most 0.3%), and no other element was tested. A distance between such a line and another element's has that error too, and shifts between like compounds should be surer. On the molecules by which we chose the PAW files, r²SCAN's shifts differed on average from those of all-electron PySCF, whose whole core relaxes, by 0.07 eV for As (3%; 3 molecules; 0.03 eV in the final-state part alone) and 0.09 eV for Cu (16%; 3 molecules; 0.10 eV in the final-state part alone). In tests on Al, Cu or Ru, a line moved by 0.02 eV on average and 0.07 at most with the holes twice as far apart, at the same coverage (6 holes, in PBEsol); by 0.01 eV on average and 0.02 at most with a finer k-mesh (6 holes, in PBEsol); by 0.04 eV on average and 0.14 at most with a cutoff of 600 eV and exact projectors (6 holes, in r²SCAN). At the top of a tall species the holes' distance moved one by 0.11 eV. No thicker slab of a metal was tested. No shift of a surface species from a free molecule was checked against measurements, and such a one also has the error of the face's vacuum level. The lines are for this coverage, and include the field of the species in the other cells. In three PBEsol tests outside metals, a quarter of the coverage moved a line by 0.14 to 0.37 eV, or 14 to 27% of the species' change to the vacuum level. A line also depends on its structure: bonds 0.02 Å shorter moved one molecule's Hf 4f by 0.22 eV.", "substrate": {"about": "Its own lines are of a hole in a supercell of 64 atoms of the bulk crystal, at the slab's calculated lattice. The scales' crystals have lattices of their own, so even a pure metal's line can differ a little from the one that sets its scale.", "binding_energy_eV": {"Cu 2p3/2": {"r²SCAN": 932.8, "RPBE": 932.81, "PBEsol": 932.81}}, "clean_face's_work_function_eV": {"r²SCAN": 4.59, "RPBE": 4.37, "PBEsol": 4.68}, "work_function_with_the_species_in_r²SCAN_eV": 3.99}, "lines": [{"line": "As 3d5/2", "atom": "As1", "which_is": "As in AsH3, bonded to 3 H, and to Cu of the surface", "atoms_like_it_with_itself": 1, "bond_lengths_ang": {"H": [1.51, 1.51, 1.51], "surface Cu": [2.37]}, "height_over_the_clean_face's_outermost_heavy_atom_ang": 2.5, "binding_energy_eV": {"r²SCAN": 42.83, "RPBE": 42.77, "PBEsol": 42.68}, "shifts": [{"from": "free AsH3's As bonded to 3 H", "eV": {"r²SCAN": -1.53, "RPBE": -1.77, "PBEsol": -1.54}, "initial-state_part_in_r²SCAN_eV": 1.59, "final-state_part_in_r²SCAN_eV": -3.12}], "in_r²SCAN": {"bader_charge_without_and_with_the_hole_e": [0.73, 0.46], "species'_gain_of_bader_electrons_with_the_hole": 0.68, "correction_for_the_hole's_images_already_included_eV": -0.02}}, {"line": "Cu 2p3/2", "atom": "Cu2", "which_is": "surface Cu bonded to 8 Cu, and to As of the species", "atoms_like_it_with_itself": 1, "bond_lengths_ang": {"Cu": "2.54 to 2.55", "species As": [2.37]}, "height_over_the_clean_face's_outermost_heavy_atom_ang": 0.1, "binding_energy_eV": {"r²SCAN": 932.85, "RPBE": 932.86, "PBEsol": 932.85}, "shifts": [{"from": "the substrate's own line", "eV": {"r²SCAN": 0.05, "RPBE": 0.05, "PBEsol": 0.04}, "initial-state_part_in_r²SCAN_eV": -0.02, "final-state_part_in_r²SCAN_eV": 0.07}], "in_r²SCAN": {"bader_charge_without_and_with_the_hole_e": [0.03, 0.53], "correction_for_the_hole's_images_already_included_eV": 0.0}}], "agreement_of_the_functionals": {"shifts_whose_sign_they_agree_on": 1, "shifts_whose_sign_they_disagree_on": 0, "other_shifts_within_0.1_eV_of_zero_in_one_or_more": 1, "their_mean_span": "0.13 eV, or 16% of the shifts' mean size"}, "clean_face's_top_atoms'_binding_energies_in_r²SCAN_eV": ["Cu bonded to 8 Cu, 0.0 Å deep: 932.43", "Cu bonded to 12 Cu, 1.7 Å deep: 932.76"], "structure": {"about": "In Å, with z along the outward normal. The atoms with lines are numbered, and the rest of the species and the slab's nearest atoms follow.", "cell_ang": [[10.07, 0.0, 0.0], [0.0, 10.07, 0.0], [0.0, 0.0, 19.0]], "atoms": ["As1 0.00 0.00 0.00", "Cu2 0.04 0.02 -2.37", "H 0.84 0.97 0.80", "H -1.29 0.24 0.74", "H 0.40 -1.24 0.76", "Cu -1.20 -1.22 -4.19", "Cu -1.20 1.27 -4.19", "Cu 1.29 -1.22 -4.19", "Cu 1.29 1.27 -4.19", "Cu 0.04 -2.52 -2.47", "Cu 2.59 0.02 -2.47", "Cu 0.04 2.57 -2.47", "Cu -2.50 0.02 -2.47", "Cu 2.56 -2.49 -2.48", "Cu 2.56 2.54 -2.48", "Cu -2.47 -2.49 -2.48", "Cu -2.47 2.54 -2.48"]}, "run_times": ["the ground state of a slab in VASP, in PBEsol and then RPBE and then r²SCAN (68 atoms): 2,454 s on 16 vCPUs (Intel Xeon).", "a core hole of a slab in VASP, in PBEsol and then RPBE and then r²SCAN, 2 runs (68 atoms): 1,255 to 2,141 s each on 16 vCPUs (AMD EPYC)."]}